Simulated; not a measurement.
{"formula": "Pd6Ag2Ge", "space_group": "P-62m", "property": "orbital make-up of the electronic states", "method": {"name": "r²SCAN, with Löwdin's projections of the states", "program": "our DFT code", "known_error": "In our tests on 61 crystals, our DFT code and VASP agreed within 0.05 eV on a centre and 1 point on a share nine times in ten, but another choice of orbitals often changes a share by 10 to 60% of itself, and typically moves a centre by 0.1 eV, or by 0.3 for an early metal's d and 0.7 for a metal's p."}, "notes": ["Our DFT code projects the states on free atoms' orbitals, made orthogonal by Löwdin's method, and our own script averages over energy, so counts and shares are approximate.", "A shell's centre is the mean energy of the middle 80% of its filled states, over all its element's atoms, and its marks are the means around their 10% and 90% points. Its count includes its share of the bonds, so a formally empty shell has one too.", "Energies are from the Fermi level, and states are counted down to −12 eV, or −17 for Ge 4s and Ge 4p. A shell may have gaps between its marks, so its centre is a mean and needn't be a level. Weight in a distant band can pull a mark far out, and the centre too.", "Densities of states are of both spins, and are converged to about 5%, except beside narrow peaks and in dips. Those at the Fermi level are averaged over about 0.1 eV, so beside a steep edge they take in its tail.", "The rest of the states lies in shells that aren't named, such as most elements' outer s, or in no orbital, as between the atoms. Most metals' empty p shells aren't projected on, so their neighbours' counts and shares take in part of that weight."], "values": {"filled_shells": {"Pd 4d": {"electrons_per_atom": 9.4, "centre_eV": -2.46, "lower_mark_eV": -4.8, "upper_mark_eV": -0.8}, "Ag 4d": {"electrons_per_atom": 9.8, "centre_eV": -4.31, "lower_mark_eV": -5.3, "upper_mark_eV": -2.0}, "Ge 4s": {"electrons_per_atom": 1.4, "centre_eV": -9.62, "lower_mark_eV": -11.5, "upper_mark_eV": -2.5}, "Ge 4p": {"electrons_per_atom": 2.5, "centre_eV": -4.81, "lower_mark_eV": -7.1, "upper_mark_eV": -1.5}}, "states_at_the_fermi_level_per_eV_per_atom": 0.33, "mean_states_per_eV_per_atom_in_ranges_from_the_fermi_level": {"−1.5 to 0 eV": 1.38, "−0.3 to 0 eV": 0.43, "0 to 0.3 eV": 0.36, "0 to 1.5 eV": 0.33}, "shares_at_the_fermi_level_percent": {"Pd 4d": 57, "Ge 4p": 8, "Ag 4d": 5, "Ge 4s": 4, "the rest": 27}, "states_at_the_fermi_level_per_eV_per_atom_of_its_element": {"Pd 4d": 0.28, "Ag 4d": 0.068, "Ge 4s": 0.11, "Ge 4p": 0.25}}, "structure": {"cell": {"a": 7.529, "c": 2.842}, "sites": [["Pd", "3f", 0.2746, 0, 0], ["Pd", "3g", 0.6353, 0, 0.5], ["Ag", "2c", "1/3", "2/3", 0], ["Ge", "1b", 0, 0, 0.5]], "relaxed_in": "r²SCAN", "starting_structure": "a calculated one from the Alexandria database"}, "ground_state": {"method": "r²SCAN", "program": "our DFT code", "energy_above_hull_meV_per_atom": 64, "magnetic_order": "none"}, "notes_on_the_results": {"notes": ["Within 1.5 eV of the Fermi level the density of states, per eV and atom and averaged over about 0.1 eV, is highest (2.61) at −1.00 eV. It stays above half of that from −1.58 to −0.53 eV, which reaches beyond those 1.5 eV. Within 1.5 eV of the Fermi level it is lowest (0.26) at +1.25 eV."]}, "run_times": {"this_property": ["Our DFT code, r²SCAN single point with density of states (9 atoms, 432 k-points, 2,300-point k-mesh for the density of states): 73 s on 4 vCPUs (AMD EPYC)."]}}